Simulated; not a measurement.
{"formula": "C4H8MnN2O6", "space_group": "C2/c", "property": "magnetocrystalline anisotropy and orbital moments", "method": {"name": "r²SCAN with spin–orbit coupling, in the projected form, by second variation, without the spins' canting", "program": "dft", "known_error": "On insulators with first-row d³ or high-spin d⁵ ions in our tests, it missed the measured anisotropy by up to 0.35 meV per magnetic atom. On eight of those in the DFT code, second variation missed by up to 0.13 meV, which was half of that crystal's measured value, and gave the wrong sign for one with a tiny anisotropy. r²SCAN has no unique form for spins that can tilt. On 60 random magnets with small cells, in the DFT code but with older PAW data and coarser k-meshes, the spin–orbit part in its multicollinear form, which we trust less, differed from the projected form's by a median of 21%, and had the other sign for 6."}, "notes": ["Spin–orbit coupling is added to the collinear state by second variation. In r²SCAN the spin moments within atomic spheres are Mn ±4.25 μB. This calculation leaves out the U, so its moments and gap differ from the ground state's. Without spin–orbit coupling, and on a rough k-mesh, the gap is about 3.1 eV.", "The anisotropy is for 0 K, and includes the dipolar energy.", "The remaining notes are on the crystal's structure and ground state.", "In our tests on oxides of divalent Mn or Ni, the gap in r²SCAN with a U was mostly too narrow, by up to 1.8 eV.", "r²SCAN+U+rVV10 can choose the wrong magnetic order, or give one to a crystal that really has none."], "caution": "Some of these results are doubtful; see the notes after them.", "values": {"anisotropy_constant_MJ_per_m3": 0.0072, "anisotropy_energy_meV_per_magnetic_atom": 0.0092, "easy_axis": "[1 0 −0.63]", "hard_axis": "b", "direction_is_clear_of_the_known_error": false}, "structure": {"cell": {"a": 12.72, "b": 8.755, "c": 8.089, "beta": 115}, "sites": [["N", "8f", 0.0704, 0.2085, 0.3978], ["H", "4e", 0, 0.4031, 0.25], ["H", "4e", 0, 0.6897, 0.25], ["H", "8f", 0.076, 0.0917, 0.3972], ["H", "8f", 0.1215, 0.2693, 0.512], ["H", "8f", 0.2476, 0.0671, 0.6738], ["Mn", "4c", 0.25, 0.25, 0], ["C", "4e", 0, 0.279, 0.25], ["C", "4e", 0, 0.8156, 0.25], ["C", "8f", 0.2092, 0.4928, 0.7062], ["O", "8f", 0.09, 0.1176, 0.86], ["O", "8f", 0.1639, 0.4461, 0.0517], ["O", "8f", 0.2078, 0.3513, 0.7343]], "relaxed_in": "r²SCAN+U+rVV10 (U = 1.7 eV on Mn)", "starting_structure": "a measured one from the Crystallography Open Database"}, "ground_state": {"method": "r²SCAN+U+rVV10", "program": "dft", "energy_above_hull_meV_per_atom": 125, "magnetic_order": "antiferromagnetic"}, "notes_on_the_results": {"notes": ["In the calculated order, spins are opposed in all of the Mn–Mn pairs at 5.92 Å and in all at 5.96 Å. The real crystal's pattern can be another.", "The easiest direction comes out as [1 0 −0.63]. Spins along [0.45 0 1] cost 0.0092 meV per magnetic atom more, and along b, the hardest, 0.0120. The barrier between the first two is K = 0.0072 MJ/m³. K is less than semilocal functionals usually miss by in an insulator, so which direction is easier isn't settled.", "In meV per magnetic atom, the energy along [0.45 0 1] less that along [1 0 −0.63] is made of +0.0046 from spin–orbit coupling in second variation and +0.0045 from the dipolar fields between the atoms (without a sample's shape). Half the change in each element's spin–orbit energy is N +0.0000, H +0.0000, Mn +0.0008, C −0.0003, O +0.0042. That splits what two elements cause together equally between them, and would add up to the first part if second order were exact.", "Orbital moments projected on orthogonalised (Löwdin) atomic orbitals are all under 0.002 μB.", "The dipolar part is summed over the spin density of the run without spin–orbit coupling. It leaves out each atom's field on itself, taking an atom to be all the points that lie nearest to it. With touching spheres as the atoms, it would be +0.0090 meV per magnetic atom, in place of +0.0045.", "In its projected form, r²SCAN sees the spin density only along the direction that is being tested, so a tilt of the spins away from that direction has no exchange field. Symmetry lets the spins cant when they lie along some of these directions. The projected form leaves out the energy of that canting, which can exceed the whole anisotropy, and reverse its sign. Second variation in the multicollinear form, which includes canting but can also give an ion a false anisotropy, above all one of spin ½, would make the whole energy along [0.45 0 1] less that along [1 0 −0.63] +0.0014 meV per magnetic atom, in place of +0.0092, and [−0.18 0 1] the easiest direction.", "The finest k-mesh has 216 points, with a smearing of 0.05 eV. The directions are compared by their free energies at that smearing. The PAW data and the cutoff, of 594 eV, are the defaults of the DFT code.", "The remaining notes are on the crystal's structure and ground state.", "Its volume ends 6% smaller than in the measured structure from which it began.", "In rougher runs, whose k-points may differ, another magnetic order lies only 2.1 meV per Mn above the one that is given, and has a gap in r²SCAN+U+rVV10 that is about 0.3 eV narrower."]}, "run_times": {"this_property": ["r²SCAN single point (42 atoms, 3×3×3 k-mesh, spin-polarised): 1.7 min on 4 vCPUs (Intel Xeon).", "NumPy and SciPy, dipolar sum over the spin density: 2.1 min on 4 vCPUs (Intel Xeon).", "r²SCAN single point with force-theorem magnetic anisotropy, continued from the converged state, 2 runs (42 atoms, 3×3×3 k-mesh, 6×6×6 k-mesh for the non-self-consistent bands, spin-polarised): 14 to 17 min each on 4 vCPUs (Intel Xeon).", "Together these used 2.3 vCPU-hours."]}}